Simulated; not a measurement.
{"formula": "Sc2HfInC", "space_group": "P4/mmm", "property": "electric field gradients and quadrupole couplings", "method": {"name": "r²SCAN", "program": "dft", "known_error": "In our tests on 74 crystals, 83 quadrupole couplings of various elements lay typically 10% from the measured ones, and within 25% four times in five, though small ones can be far off."}, "notes": ["The gradients are for atoms at rest. Vzz is the tensor's principal value of largest size. A coupling is the size of eQVzz/h, for the isotope's tabulated quadrupole moment Q (Stone, IAEA, INDC(NDS)-0833, 2021).", "Spin–orbit coupling is left out, which can move the gradients at and beside Hf and In. In our tests it moved some heavy elements' by next to nothing, and Bi's in Bi₂Se₃ by over half."], "caution": "Some of these results are doubtful; see the notes after them.", "structure": {"cell": {"a": 4.523, "c": 4.511}, "sites": [["Sc", "2e", 0, 0.5, 0.5], ["Hf", "1a", 0, 0, 0], ["In", "1c", 0.5, 0.5, 0], ["C", "1b", 0, 0, 0.5]], "relaxed_in": "r²SCAN", "starting_structure": "a calculated one from the Alexandria database"}, "values": {"sites": {"Sc": {"Vzz_1e21_V_per_m2": -9.8, "asymmetry": 0.15, "isotope": "45Sc", "quadrupole_coupling_size_MHz": 52.2, "highest_NQR_line_MHz": 11.2}, "Hf": {"Vzz_1e21_V_per_m2": -64.7, "asymmetry": 0.0, "isotope": "177Hf", "quadrupole_coupling_size_MHz": 5271, "highest_NQR_line_MHz": 1129}, "In": {"Vzz_1e21_V_per_m2": -0.69, "asymmetry": 0.0, "Vzz_axis": "along c", "isotope": "115In", "quadrupole_coupling_size_MHz": 12.9, "highest_NQR_line_MHz": 2.14}, "C": {"Vzz_1e21_V_per_m2": -0.51, "asymmetry": 0.0}}}, "ground_state": {"method": "r²SCAN", "program": "dft", "energy_above_hull_meV_per_atom": 25, "magnetic_order": "none"}, "notes_on_the_results": {"notes": ["By Löwdin's projections, In's p orbital along the axis of Vzz holds 0.99 electrons, and the two across it 0.96 each on average. These counts move charge from anions to cations, so they compare only between sites with like neighbours, and to about 0.03 electron. In our tests an imbalance of under 0.2 electron followed the gradient poorly.", "At Sc, Hf and C, a coarser mesh of k-points may change the gradient by up to a quarter, or by 0.04 × 10²¹ V/m² where it is small."]}, "run_times": {"this_property": ["r²SCAN single point with electric field gradients, 2 runs (5 atoms): 14 s (2,016 k-points) and 36 s (4,312 k-points) on 4 vCPUs (AMD EPYC).", "r²SCAN single point (5 atoms, 896 k-points): 12 s on 4 vCPUs (AMD EPYC).", "Together these used 4.1 vCPU-minutes."]}}